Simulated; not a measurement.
{"formula": "Ti3MoIr", "space_group": "Cmcm", "property": "Bader charges", "method": {"name": "r²SCAN, with Bader's analysis of the density", "program": "our DFT code", "known_error": "In our tests on over 100 crystals, our DFT code's and VASP's mean charges of an element differed by 0.01 e in the median, and by about 0.3 e at most, in perchlorates, where our DFT code's match a calculation with all the electrons."}, "notes": ["Sites are numbered by element in the order of the structure's list, and are given only where an element's atoms differ by 0.05 e or more.", "A Bader charge is not an oxidation state: in a salt it's usually smaller, and in an alloy it also counts how the atoms share the space.", "Our own script averages the atoms' charges, and gives any maximum of the density on a bond between two like atoms of a non-metal or metalloid to those atoms.", "Electrons between the atoms, as in an electride, count as an atom's unless the density has a maximum there.", "The values leave out spin–orbit coupling.", "The remaining notes are on the crystal's structure and ground state.", "r²SCAN can give a metal moments that are too large, or that the real one lacks, and can choose the wrong order."], "structure": {"cell": {"a": 4.439, "b": 15.83, "c": 4.44}, "sites": [["Ti", "4c", 0, 0.0589, 0.25], ["Ti", "4c", 0, 0.2499, 0.25], ["Ti", "4c", 0, 0.4406, 0.25], ["Mo", "4c", 0, 0.8499, 0.25], ["Ir", "4c", 0, 0.6501, 0.25]], "relaxed_in": "r²SCAN", "starting_structure": "a calculated one from the Alexandria database"}, "values": {"mean_charges_e": {"Ti": 1.13, "Mo": -0.92, "Ir": -2.46}, "charges_of_unlike_sites_e": {"Ti1": 1.02, "Ti2": 1.37, "Ti3": 0.99}, "mean_basin_volumes_Å3": {"Ti": 11.0, "Mo": 20.1, "Ir": 24.9}}, "ground_state": {"method": "r²SCAN", "program": "our DFT code", "energy_above_hull_meV_per_atom": 0, "magnetic_order": "antiferromagnetic"}, "run_times": {"this_property": ["Our DFT code, r²SCAN single point with Bader charges (20 atoms, 288 k-points, spin-polarised): 83 s on 16 vCPUs (AMD EPYC)."]}}